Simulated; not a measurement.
{"formula": "Ba2AmMoO6", "space_group": "C2/m", "property": "plasma frequency and Fermi velocity", "method": {"name": "r²SCAN+U (U = 2.7 eV on Mo)", "program": "The DFT code and BoltzTraP2 26.3.1", "known_error": "In our tests on 28 metals, its plasma frequencies missed the measured ones by 13% in the median and were mostly too high, most of all in the magnets Fe and FeSn, at 1.7 and 2.6 times the measured."}, "notes": ["The sums over the Fermi surface are at 300 K, without spin–orbit coupling. The plasma frequency is Drude's, unscreened. All electrons are taken to have one mean free path λ, which isn't calculated. Correlations that make electrons heavier are left out.", "In reality an actinide's 5f bands are much changed by spin–orbit coupling and by correlation, which are left out, so these figures are only a rough guide wherever those bands reach the Fermi level.", "These figures depend on the U, and this method can leave a real Mott insulator metallic.", "These are the figures of the magnetic order that is given, and can change much with that order.", "The remaining notes are on the crystal's structure and ground state.", "The crystal's structure is within 0.1 Å of space group I4/m.", "Nearly all the compounds of Am from which the hull is built are copies of like elements' compounds, so a missing competing phase is likelier than usual.", "A partly filled 5f shell has several states in r²SCAN, and a calculation can end in one that is up to 0.1 eV per atom above the lowest, with another gap and another ranking of the magnetic orders. In our tests against measurement, r²SCAN bound trivalent americium too weakly, by about 0.8 eV for each Am atom, and tetravalent by 0.4. So it can make americium divalent where it really isn't.", "The ground state's moments on americium are the spins alone, without the orbital moments that spin–orbit coupling brings. In trivalent americium, the usual kind, the orbital moment cancels the spin, so americium may really have no moment.", "r²SCAN puts the filled 5f levels of americium too high and the empty ones too low, which can close a gap.", "The ground state's two gaps alone don't show whether spin–orbit coupling has inverted the bands.", "r²SCAN+U can choose the wrong magnetic order, or give one to a crystal that really has none."], "caution": "Some of these results are doubtful; see the notes after them.", "values": {"plasma_frequency_eV": 0.41, "rms_fermi_velocity_1e5_m_per_s": 1.94, "resistivity_times_mean_free_path_1e-16_ohm_m2": 617, "lowest_plasma_frequency_eV": 0.01, "highest_plasma_frequency_eV": 0.53, "resistivity_times_mean_free_path_along_best_axis_1e-16_ohm_m2": 357, "resistivity_times_mean_free_path_along_worst_axis_1e-16_ohm_m2": null}, "structure": {"cell": {"a": 8.427, "b": 8.654, "c": 5.953, "beta": 134.91}, "sites": [["Ba", "4g", 0, 0.2485, 0], ["Am", "2c", 0, 0, 0.5], ["Mo", "2d", 0, 0.5, 0.5], ["O", "4h", 0, 0.2649, 0.5], ["O", "4i", 0.2256, 0, 0.0251], ["O", "4i", 0.3094, 0, 0.5704]], "relaxed_in": "r²SCAN+U (U = 2.7 eV on Mo)", "starting_structure": "a guess, made by putting other elements into another crystal's structure, with its cell estimated from like compounds, by learned potentials and a fit to DFT's volumes"}, "ground_state": {"method": "r²SCAN+U", "program": "dft", "energy_above_hull_meV_per_atom": 11, "magnetic_order": "antiferromagnetic"}, "notes_on_the_results": {"notes": ["The plasma frequency is 0.53 eV along a, 0.46 along b and 0.01 normal to the ab plane, with a root mean square of 0.41. On their own k-mesh, these sums have 0.026 states per eV and atom at the Fermi level.", "The resistivity times λ is 357 × 10⁻¹⁶ Ω m² along a, 486 along b and over 100000 normal to the ab plane, with a harmonic mean of 617. A product of over 999 isn't given as a value, since it is only rough, and the k-mesh's noise can make it far too low.", "These figures aren't quite converged: between the two densest k-meshes that were used, the lowest, the middle and the highest plasma frequency differ by 0.01, 0.03 and 0.03 eV, and their root mean square by 6%.", "A plasma frequency under 0.2 eV may be mostly the k-mesh's noise.", "A check of the slopes at some points suggests that the interpolation makes the plasma frequency about 4% too low.", "In this method it has few carriers, whose number rests on a slight overlap of the bands, so these figures are only rough.", "The remaining notes are on the crystal's structure and ground state.", "The crystal's relaxation began in space group P-1 with 10 atoms in the primitive cell, and ended within 0.03 Å of the higher symmetry of space group C2/m.", "The crystal comes out as a metal with its U, which suits insulators: a U favours moments, and an order of charges or orbitals that would open a gap can be missed."]}, "run_times": {"this_property": ["r²SCAN+U single point with band energies, 50 runs (20 atoms, 320 k-points, spin-polarised): from 3.0 min (bands at 513 k-points) to 23 min (bands at 621 k-points) on 16 vCPUs, summing to 5.7 h.", "BoltzTraP2, band interpolation and Boltzmann transport, 4 runs (20 atoms, 10 bands): from 3 s (122 irreducible k-points) to 25 s (2,564 irreducible k-points) on 4 vCPUs (Intel Xeon), summing to 36 s.", "BoltzTraP2, band interpolation and Boltzmann transport, 2 runs (20 atoms, 10 bands): 87 s (7,202 irreducible k-points) and 12 min (14,898 irreducible k-points) on 32 vCPUs.", "Together these used 98 vCPU-hours."]}}